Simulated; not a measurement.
{"material": "amorphous Hf₆₂Ti₂₀La₁₀Nb₈ oxide", "family": "optical oxide films and glasses", "design": {"base": "Hf", "second": "La", "second_percent": 10, "third": "Ti", "third_percent": 20, "fourth": "Nb", "fourth_percent": 8}, "nominal_atomic_percent": {"Hf": 20.74, "La": 3.34, "Nb": 2.68, "O": 66.56, "Ti": 6.69}, "method": "One cell of this glass, which learned potentials quenched from the melt and DFT then relaxed. One cell's values scatter about the glass's. Springs kept the hot anions from pairing. So fast a quench leaves more disorder than a real glass has, and the composition may really crystallise or unmix. VASP then calculated the cells in r²SCAN+rVV10 at one k-point, without spin. A cell counts as relaxed if no force is over 0.15 eV/Å. A learned potential proposes how the ions follow a strain or a field, and directions in which it slides are pinned. That can leave one cell's modulus a fifth too high. The moduli are Voigt's averages, an upper bound. Neighbours are counted within 1.32 times the cation's usual distance to its three nearest anions, and their means are over the cations. The mean bond length averages each kind of bond's median. The formation energy is from the elements' crystals and molecules, whose runs had their own cutoff and k-meshes, with no correction. The electrons' responses are plain r²SCAN's. The spectrum is of independent electrons on a finer mesh, with the empty bands raised by HSE06's shift. Tauc's line is fitted where α is 30,000 to 200,000 per cm, and no gap is given where it ends well below the cells' lowest transitions. The index is at 633 nm, from ε∞ in a finite field, with that spectrum's dispersion.", "check_against_measurements": {"summary": "Against measurements on dense films and bulk glasses of oxides and oxynitrides, this method's mean error, and its root-mean-square error in a change, were: density 1% low and 5% (45 cases); Young's modulus 18% low and 21% (29 cases); index 1% high and 3% (34 cases); dielectric constant κ 3% low and 37% (76 cases); Tauc gap 13% low and 23% (31 cases, and 1 with no value). Over amorphous materials of all sorts, they were 1% high and 2% for 50 bond lengths, and 1% high and 13% for 53 coordination numbers. No formation energy or thermal conductivity was compared.", "properties": {"density": {"bar": "met", "least_change_taken_as_resolved": "12%"}, "Young's modulus": {"bar": "missed, with an error in a change of 21% (23% among films), against a bar of 11% and 64% for predicting no change", "least_change_taken_as_resolved": "26%"}, "refractive index": {"bar": "missed, with an error in a change of 4.1% among films, against a bar of 3.5% and 19% for predicting no change", "least_change_taken_as_resolved": "7%"}, "dielectric constant κ": {"bar": "missed, with an error in a change of 37% (45% among films), against a bar of 15% and 90% for predicting no change", "least_change_taken_as_resolved": "57%"}, "Tauc gap": {"bar": "missed, with an error in a change of 23%, against a bar of 9% and 39% for predicting no change", "least_change_taken_as_resolved": "26%"}, "mean bond length": {"bar": "missed, with an error in a change of 2.7% among films, against a bar of 2% and 22% for predicting no change", "least_change_taken_as_resolved": "4%"}, "mean coordination number": {"bar": "missed, with an error in a change of 13% (15% among films), against a bar of 10% and 69% for predicting no change", "least_change_taken_as_resolved": "17%"}}}, "atoms_in_the_cell": {"Hf": 21, "La": 4, "Nb": 2, "O": 67, "Ti": 7}, "density_g_per_cm3": 8.037, "youngs_modulus_gpa": 120.356, "mean_coordination": 6.5, "mean_bond_length_angstrom": 2.137, "formation_energy_ev_per_atom": -3.6, "bulk_modulus_gpa": 124.575, "shear_modulus_gpa": 44.943, "failures": [], "structure_from_the_learned_potential": {"cubic_cell_side_angstrom": 10.72, "positions_angstrom": {"Hf": [[1.253, 7.553, 6.415], [2.754, 1.647, 10.256], [0.018, 0.3, 0.14], [0.492, 9.25, 3.287], [3.185, 10.609, 5.084], [4.826, 2.594, 4.074], [2.258, 6.697, 1.203], [10.584, 7.712, 9.362], [1.779, 2.462, 2.786], [10.472, 2.462, 8.462], [9.18, 1.138, 3.561], [2.964, 5.402, 4.364], [7.467, 4.656, 9.274], [10.103, 3.543, 0.746], [5.696, 5.029, 6.306], [8.067, 2.908, 6.271], [3.2, 9.227, 9.426], [10.205, 10.584, 6.575], [6.456, 10.181, 5.843], [5.669, 7.059, 3.602], [8.072, 9.713, 8.731]], "La": [[4.833, 4.591, 0.923], [6.908, 1.423, 0.774], [2.379, 5.02, 8.554], [8.443, 7.168, 6.235]], "Nb": [[3.289, 10.09, 1.895], [5.877, 7.904, 0.019]], "O": [[6.912, 5.929, 4.814], [3.965, 0.423, 9.201], [1.93, 8.608, 1.976], [4.571, 6.755, 5.303], [4.628, 5.935, 7.747], [5.995, 2.939, 2.44], [8.647, 7.746, 8.658], [8.571, 2.776, 2.36], [6.426, 0.37, 7.684], [7.447, 5.366, 7.34], [0.216, 1.96, 4.023], [7.921, 7.717, 0.799], [6.481, 5.52, 2.442], [9.933, 10.175, 4.592], [3.944, 1.371, 6.693], [8.76, 5.0, 0.156], [7.106, 8.619, 4.239], [2.844, 1.918, 4.542], [0.186, 8.968, 7.575], [6.443, 3.291, 10.265], [9.511, 8.12, 2.69], [2.336, 5.962, 6.2], [10.104, 2.024, 6.419], [1.127, 2.063, 0.899], [4.299, 6.946, 0.489], [4.182, 4.079, 5.34], [4.092, 9.513, 3.423], [2.009, 10.359, 0.128], [10.268, 0.006, 2.074], [6.385, 6.178, 10.077], [8.672, 3.333, 8.219], [1.894, 0.164, 3.136], [3.659, 1.322, 1.453], [0.423, 6.402, 7.999], [1.316, 4.079, 4.704], [8.382, 9.586, 6.62], [4.342, 9.394, 0.485], [1.336, 6.193, 3.138], [2.836, 8.344, 7.587], [4.97, 8.35, 8.995], [9.011, 4.043, 4.876], [4.52, 9.483, 6.087], [6.858, 9.779, 10.327], [6.05, 8.328, 2.013], [3.874, 6.387, 2.816], [7.694, 0.017, 2.51], [1.705, 8.888, 4.923], [1.366, 3.216, 7.334], [9.076, 5.456, 2.85], [10.511, 6.634, 5.169], [6.582, 3.456, 4.854], [1.936, 7.727, 10.038], [1.077, 1.135, 9.186], [9.332, 0.554, 8.317], [3.798, 2.991, 9.223], [0.042, 6.734, 0.538], [9.359, 1.83, 10.629], [0.431, 3.995, 2.343], [2.589, 4.975, 0.293], [5.274, 0.724, 4.591], [7.937, 1.157, 5.217], [1.452, 0.511, 6.167], [3.389, 3.752, 2.884], [6.398, 8.199, 6.869], [0.339, 3.891, 9.741], [6.106, 3.177, 7.341], [9.78, 9.47, 10.138]], "Ti": [[7.538, 4.254, 3.37], [10.668, 5.171, 3.961], [9.169, 6.593, 1.38], [7.771, 8.941, 2.515], [1.232, 2.352, 5.729], [4.95, 1.707, 7.986], [4.655, 7.763, 7.112]]}}, "structure_relaxed_by_dft": {"cubic_cell_side_angstrom": 10.681, "positions_angstrom": {"Hf": [[1.233, 7.539, 6.402], [2.745, 1.652, 10.24], [0.042, 0.268, 0.186], [0.468, 9.052, 3.305], [3.145, 10.546, 5.053], [4.808, 2.592, 4.162], [2.201, 6.656, 1.181], [10.476, 7.666, 9.321], [1.807, 2.425, 2.795], [10.455, 2.454, 8.492], [9.179, 1.092, 3.537], [2.942, 5.4, 4.349], [7.285, 4.526, 9.143], [10.021, 3.503, 0.81], [5.666, 5.063, 6.264], [8.104, 2.972, 6.276], [3.18, 9.195, 9.413], [10.155, 10.576, 6.542], [6.433, 10.153, 5.79], [5.568, 7.163, 3.558], [8.031, 9.734, 8.695]], "La": [[4.82, 4.606, 0.95], [6.804, 1.385, 0.857], [2.36, 5.019, 8.537], [8.443, 7.165, 6.2]], "Nb": [[3.303, 10.009, 1.92], [5.865, 7.872, 10.646]], "O": [[6.836, 5.901, 4.697], [3.916, 0.434, 9.114], [1.923, 8.563, 1.958], [4.514, 6.732, 5.268], [4.606, 5.942, 7.73], [6.031, 3.112, 2.568], [8.544, 7.74, 8.613], [8.58, 2.682, 2.347], [6.412, 0.386, 7.653], [7.468, 5.312, 7.221], [0.245, 1.922, 4.028], [7.891, 7.71, 0.692], [6.541, 5.675, 2.341], [9.927, 10.065, 4.585], [4.093, 1.455, 6.587], [8.642, 4.897, 0.091], [7.054, 8.634, 4.191], [2.834, 1.915, 4.568], [0.128, 8.931, 7.527], [6.336, 3.184, 10.274], [9.438, 7.991, 2.654], [2.314, 5.95, 6.193], [10.099, 2.068, 6.42], [1.118, 2.022, 0.936], [4.248, 6.964, 0.433], [4.135, 4.079, 5.389], [4.113, 9.266, 3.399], [2.044, 10.318, 0.169], [10.305, 10.577, 2.11], [6.331, 6.108, 10.002], [8.671, 3.335, 8.222], [1.971, 0.135, 3.159], [3.718, 1.32, 1.451], [0.349, 6.373, 7.932], [1.292, 4.085, 4.732], [8.324, 9.567, 6.594], [4.361, 9.392, 0.469], [1.332, 6.203, 3.117], [2.804, 8.33, 7.579], [4.993, 8.378, 8.92], [9.02, 4.145, 4.902], [4.496, 9.485, 6.082], [6.84, 9.809, 10.303], [6.042, 8.331, 1.939], [3.863, 6.339, 2.756], [7.727, 10.67, 2.48], [1.76, 8.846, 4.906], [1.406, 3.194, 7.357], [9.059, 5.309, 2.74], [10.492, 6.721, 5.055], [6.557, 3.448, 4.967], [1.869, 7.694, 9.991], [1.079, 1.087, 9.177], [9.28, 0.594, 8.26], [3.761, 2.999, 9.19], [10.651, 6.641, 0.512], [9.357, 1.784, 10.593], [0.485, 3.97, 2.368], [2.585, 4.927, 0.322], [5.26, 0.668, 4.447], [7.972, 1.176, 5.212], [1.47, 0.509, 6.179], [3.399, 3.731, 2.93], [6.352, 8.126, 6.735], [0.353, 3.864, 9.777], [6.115, 3.279, 7.514], [9.752, 9.446, 10.066]], "Ti": [[7.422, 4.368, 3.394], [10.603, 5.126, 3.936], [9.009, 6.438, 1.255], [7.778, 8.873, 2.454], [1.249, 2.368, 5.742], [4.967, 1.731, 8.001], [4.615, 7.758, 7.076]]}}, "run_times": ["melt and quench on the learned potential PET-MAD-S 1.6 (with VASP's single points, to correct its pressure), 6 runs (99 to 102 atoms): 7,297 to 9,188 s each on 4 vCPUs (AMD EPYC).", "r²SCAN+rVV10 relaxation in VASP, 6 runs (99 to 102 atoms): 855 to 5,421 s each on 16 vCPUs (AMD EPYC, Intel Xeon).", "r²SCAN response to a field in VASP, 4 runs (99 to 102 atoms): 3,549 to 6,876 s each on 16 vCPUs (AMD EPYC).", "r²SCAN+rVV10 force constants in VASP, 4 runs (99 to 102 atoms): 1,127 to 1,415 s each on 16 vCPUs (AMD EPYC).", "r²SCAN+rVV10 elastic constants in VASP, 6 runs (99 to 102 atoms): 1,978 to 4,944 s each on 16 vCPUs (AMD EPYC, Intel Xeon).", "HSE06 levels in VASP, 4 runs (99 to 102 atoms): 301 to 1,466 s each on 16 vCPUs (AMD EPYC).", "r²SCAN optical spectrum in VASP, 4 runs (99 to 102 atoms): 646 to 1,544 s each on 16 vCPUs (AMD EPYC, Intel Xeon).", "r²SCAN response to a field in VASP (again, by damped steps, as the Born charges had missed their sum rule) (99 atoms): 5,058 s on 16 vCPUs (AMD EPYC)."]}